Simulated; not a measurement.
{"formula": "NaInSnS4", "space_group": "I-4", "property": "point defect", "of": {"defect": "In on Sn's site"}, "method": {"name": "r²SCAN+rVV10 supercell at one k-point, searched from several starting structures in PBEsol, corrected for its size, and set against HSE06's band edges", "program": "VASP 6.6.1, with our DFT code for the band edges and the permittivity, and pydefect 0.10.1 for the correction"}, "notes": ["Charges from +1 to −1 were calculated, in a supercell of 56 atoms whose images lie 12.8 Å apart. There, at one mean-value k-point, away from Γ, VASP relaxed nine defect structures with PBEsol, and then, with r²SCAN+rVV10, the best at each charge that the defect held. A relaxation stops, often at its first step in the second functional, once it is predicted to gain under 4 meV more in the first or 8 meV in the second, and that gain is counted. One that runs out of steps may have up to 50 meV left. The size correction (after Kumagai and Oba) uses a static permittivity of 7.5 to 9.8 by axis.", "Only the nearest neighbours are listed, so longer bonds may be left out.", "The remaining notes are on the crystal's structure and ground state.", "The gap in r²SCAN+rVV10 is typically 20 to 30% too narrow, by our tests."], "caution": "Some of these results are doubtful; see the notes after them.", "structure": {"cell": {"a": 6.399, "c": 8.996}, "sites": [["Na", "2a", 0, 0, 0], ["In", "2c", 0, 0.5, 0.25], ["Sn", "2b", 0, 0, 0.5], ["S", "8g", 0.2242, 0.2227, 0.3563]], "relaxed_in": "r²SCAN+rVV10", "starting_structure": "a calculated one from the Alexandria database"}, "values": {"stable_charges": null, "transition_levels": null, "formation_energy_with_fermi_level_at_valence_band_top_eV": null, "formation_energy_with_fermi_level_in_mid_gap_eV": null}, "ground_state": {"method": "r²SCAN+rVV10", "program": "our DFT code", "energy_above_hull_meV_per_atom": 81, "magnetic_order": "none"}, "notes_on_the_results": {"notes": ["The band edges are HSE06's, by our DFT code, 3.2 eV apart. Aligned by the mean electrostatic potential, HSE06's valence-band top lies 0.39 eV below r²SCAN+rVV10's, and its conduction-band bottom 0.19 eV above r²SCAN+rVV10's, whose gap is 2.60 eV with the supercell's settings. These values leave out spin–orbit coupling, which hardly changes the ground state's gap. Unless it is said below, a deep level stays put while those edges move, so its depth changes by that edge's shift.", "The defect's levels aren't settled, since at a charge of +1 the whole cell rearranged. Started from the same rearrangement, the perfect supercell gains nothing that matters in PBEsol, so the rearrangement is the defect's own, and reaches too far for this cell.", "The study goes on without counting those runs of the defect, so none of the numbers below is settled. As the Fermi level rises through the gap, the defect's charge goes from 0 to −1. (0/−1) lies 0.97 eV above the valence-band top and 2.20 eV below the conduction-band bottom: its hole traps itself on a single S (one with 2 In and 2 Na neighbours). That comes from the closed shell's own orbital, counted from the band edge, which avoids the self-interaction that spreads such a carrier. This level moves with that edge, so HSE06's shift is no part of its depth.", "At a charge of −1, it has 4 S at 2.47 Å, where Sn had 4 S at 2.40 Å. At a charge of 0 the defect has the trapped hole. 73% of its orbital is on one S, with 7% on another S nearby. The first S's 2 bonds to In, of 2.44 to 2.47 Å, lengthen by 0.10 Å, and its 2 bonds to Na, of 2.78 to 3.19 Å, lengthen by between 0.08 and 1.14 Å. The S moves 0.71 Å relative to those neighbours.", "Formation energy, not settled: 0.49 eV with the Fermi level in mid-gap (1.11 eV at the valence-band top and −1.09 eV at the conduction-band bottom), under the conditions of growth that favour the defect most, with chemical potentials, counted from the elements at 0 K, of −1.94 eV for In and −1.56 eV for Sn, in equilibrium with elemental S, solid SnS₂ from the Materials Project, solid Na₃In₃SnS₈ from Alexandria and solid NaIn₃S₅ from the Materials Project. Under the conditions that favour it least, it costs 0.45 eV more. Where the energy is below zero, the defect would form until it had moved the Fermi level. These energies put the crystal 79 meV per atom above its competing phases of other formulas, so it is taken as level with them, which narrows the chemical potentials' range or fixes them.", "At a charge of 0 the defect can capture an electron from the conduction-band bottom, which frees 2.20 eV. Its luminescence isn't settled, since its levels aren't, so these numbers are only for information. The atoms then move, by 9.4 amu^½ Å in mass-weighted distance, and give 0.75 eV to phonons, so the emission peaks at 1.45 eV. Of that relaxation, 0.20 eV is the correction for the cell's size, mostly for the ions' polarisation beyond it. The motion and its forces are only those within the cell. By the forces that set off that motion, the phonons' mean energy is 21 meV, and so the Huang–Rhys factor is 37. That makes the band 0.29 eV wide at half its height in the cold, and 0.48 eV at 300 K. The two states' parabolas cross 0.70 eV up, which is the classical barrier to capture without light. Any error in HSE06's gap passes into these energies.", "At a charge of +1 at least one starting structure didn't settle, or rearranged the whole cell, and is left out.", "These further numbers aren't settled. A state at a charge of +1 isn't counted, since the whole cell rearranged. If it is counted, then by r²SCAN+rVV10's own states, at +1, 0 and −1, without the trapped one, (+1/−1) lies 0.85 eV above the valence-band top.", "The remaining notes are on the crystal's structure and ground state.", "The crystal lies 81 meV per atom above another structure of this formula, one from our own calculations in space group P2/m."], "on_the_method": {"known_error": "This sort of defect wasn't checked systematically, but donors' levels deeper than 0.1 eV were 0.4 eV from measured ones on average, and anion vacancies' 0.6 eV; formation energies were 0.5 eV off for Schottky and Frenkel pairs, nearly all in halides, and a like calculation of neutral oxygen vacancies was 0.8 eV off."}}, "run_times": {"this_property": ["Our DFT code, r²SCAN single point, 2 runs (7 atoms): 8 s (4×4×4 k-mesh) and 12 s (192 k-points) on 4 vCPUs (Intel Xeon).", "Our DFT code, r²SCAN single point with band energies, 3 runs (7 atoms): from 6 s (4×4×4 k-mesh, bands at 3 k-points) to 17 s (4×4×4 k-mesh, bands at 75 k-points) on 4 vCPUs (Intel Xeon), summing to 31 s.", "Our DFT code, HSE06 single point with band energies (7 atoms, 4×4×4 k-mesh, bands at 2 k-points): 33 s on 16 vCPUs (Intel Xeon).", "Our DFT code, r²SCAN DFPT Γ-point phonons, permittivity and Born charges with their ground state (7 atoms, 75 k-points, further k-points of its own for the field's response): 21 s on 16 vCPUs (Intel Xeon).", "pydefect, finite-size charge corrections, 13 runs: 2 to 4 s each on 4 vCPUs, summing to 34 s.", "Its runs, timed or not, include those on the perfect crystal, and any on an element, but not those behind its hull of competing phases."]}}